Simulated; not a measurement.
{"formula": "Na2Ag2USe4", "space_group": "C2/m", "property": "relaxed structure and formation energy", "method": {"name": "r²SCAN", "program": "dft", "known_error": "On compounds of Pa to Cm in our tests, with or without rVV10, it missed over 50 measured formation enthalpies by 0.07 to 0.08 eV per atom and 147 volumes by 2.2% on average. Its competing phases and elements may have used any of our builds. Put on one zero, their energies agreed within 0.13 meV per atom in nine of ten, but about one magnetic run in fifty ended in another state."}, "notes": ["A learned potential took the relaxation's first steps, and DFT finished it. No distortion of lower symmetry was looked for, except any that an order of spins or orbitals brings, so the crystal may be unstable against one.", "The hull is built from a list of measured and predicted phases of these elements, in the same method. Most of those were relaxed by a learned potential and then loosely by DFT, which in a few left the potential's cell as it was.", "In our tests the cohesive energies of 22 transition metals missed by 0.4 eV per atom on average, and a compound carries its elements' errors in proportion.", "In our tests the cohesive energies of Th to Cm missed by up to 1 eV per atom.", "A label such as Se1 counts that element's sites, in the structure's order.", "The formation energy is relative to bcc Na, fcc Ag, α-U and trigonal Se.", "Our list of phases has no other structure of this formula, so none was compared.", "A partly filled 5f shell has several states in r²SCAN, and a calculation can end in one that is up to 0.1 eV per atom above the lowest, with another gap and another ranking of the magnetic orders.", "The moments on uranium are the spins alone, without the orbital moment, which opposes the spin and is usually as large or larger. The real moments on uranium, and their order, may be quite different, or they may vanish.", "Uranium has no stable isotope, so this crystal is radioactive.", "r²SCAN can choose the wrong magnetic order, or give one to a crystal that really has none."], "caution": "Some of these results are doubtful; see the notes after them.", "structure": {"cell": {"a": 13.865, "b": 4.242, "c": 9.748, "beta": 128.4}, "sites": [["Na", "4i", 0.3714, 0, 0.2502], ["Ag", "4i", 0.3063, 0, 0.6235], ["U", "2a", 0, 0, 0], ["Se", "4i", 0.0571, 0, 0.3384], ["Se", "4i", 0.3279, 0, 0.9103]], "relaxed_in": "r²SCAN", "before_relaxation": {"source": "a calculated one, made by putting other elements into a structure from the Materials Project or the Crystallography Open Database and relaxing it with the learned potential PET-OMat", "space_group": "C2/m", "cell": {"a": 14.1, "b": 4.233, "c": 9.278, "beta": 126.39}, "sites": [["Na", "4i", 0.3624, 0, 0.2779], ["Ag", "4i", 0.3141, 0, 0.6256], ["U", "2a", 0, 0, 0], ["Se", "4i", 0.0622, 0, 0.3585], ["Se", "4i", 0.3391, 0, 0.9297]]}}, "values": {"formation_energy_eV_per_atom": -1.07, "energy_above_hull_meV_per_atom": 20, "cohesive_energy_eV_per_atom": 3.68, "band_gap_eV": 0.52, "gap_is_direct": false, "least_direct_gap_eV": 0.57, "density_g_per_cm3": 6.03, "volume_Å3_per_atom": 24.97, "magnetic_order": "ferromagnetic", "kind_of_order_is_decided_in_this_method": false, "net_moment_μB_per_formula_unit": 2.0, "dimensions_of_bonding": 3, "is_polar": false, "nearest_neighbours_Å": {"Ag–Se": 2.62, "U–Se": 2.88, "Na–Se": 2.98}, "neighbours": {"Na": "5 Se (1 at 2.98, 2 at 3.02 and 2 at 3.04 Å)", "Ag": "4 Se (1 at 2.62, 2 at 2.71 and 1 at 2.78 Å) and 2 Ag at 2.84 Å [AgSe₄ tetrahedron, angles 103 to 118°]", "U": "6 Se (2 at 2.88 and 4 at 2.89 Å) [USe₆ octahedron, angles 86 to 94°]", "Se1": "3 Ag (2 at 2.71 and 1 at 2.78 Å), 1 U at 2.88 Å and 2 Na at 3.02 Å", "Se2": "1 Ag at 2.62 Å, 2 U at 2.89 Å and 3 Na (1 at 2.98 and 2 at 3.04 Å)"}, "shortest_distances_of_other_pairs_Å": {"Ag–U": 3.6, "Na–Ag": 3.83, "Na–Na": 3.85}, "lowest_mixture_of_other_formulas": [{"formula": "Na2USe3", "space_group": "C2/m", "share_of_atoms": 0.667, "formation_energy_eV_per_atom": -1.569, "structure_is_by_analogy": true}, {"formula": "Ag2Se", "space_group": "P2_12_12_1", "share_of_atoms": 0.333, "formation_energy_eV_per_atom": -0.132, "structure_is_from": "the Materials Project"}], "energy_above_that_mixture_meV_per_atom": 20}, "notes_on_the_results": {"notes": ["Through its 5 Se, Na shares edges with 4 Na, 1 Ag and 3 U, and corners with 7 Ag and 2 U. Through its 4 Se, Ag shares edges with 1 Na, 2 Ag and 2 U, and corners with 7 Na, 2 Ag (Ag–Se–Ag 103°) and 1 U. Through its 6 Se, U shares edges with 6 Na, 4 Ag and 2 U, and corners with 4 Na and 2 Ag.", "The magnetic order is undecided, since the states that were compared may fill their orbitals differently.", "The gap depends on the magnetic order: on the k-points of the final runs in r²SCAN, an order with opposed spins at +9.5 meV per U has a gap about 0.3 eV wider than the given order's.", "The band gap is indirect, from Γ to the zone-boundary point k = (0, 0, 0.5). Both edges of the gap belong to the majority spin. The least direct gap within one spin lies at the zone-boundary point k = (0, 0, 0.5). r²SCAN puts the filled 5f levels of uranium too high and the empty ones too low, so the real gap may be much wider than r²SCAN's. Here k is in the reciprocal axes of the conventional cell.", "Its bands and formation energy have no values with spin–orbit coupling, since the further runs for that didn't find the crystal's gap again, even without the coupling. In r²SCAN their gaps are 0.42 eV with it and 0.43 eV without it, on their own k-mesh."]}, "run_times": {"relaxation_and_ground_state": ["The learned potential PET-OMat, first guess at the structure, which DFT may not use (9 atoms): 9 s on 4 vCPUs (Intel Xeon).", "r²SCAN single point, 4 runs: from 15 s (9 atoms, 60 k-points, light settings) to 65 s (18 atoms, 30 k-points, spin-polarised, light settings) on 4 vCPUs (Intel Xeon), summing to 2.7 min.", "r²SCAN single point, 6 runs (spin-polarised): from 15 s (18 atoms, 36 k-points, light settings) to 79 s (18 atoms, 96 k-points) on 16 vCPUs (Intel Xeon), summing to 3.5 min.", "r²SCAN relaxation, with its SCF unconverged, 3 runs (spin-polarised): from 98 s (9 atoms, 108 k-points) to 3.4 min (18 atoms, 48 k-points) on 16 vCPUs (Intel Xeon), summing to 7.7 min.", "r²SCAN relaxation, 2 runs (9 atoms, spin-polarised): 4.0 min (180 k-points, 2 steps) and 15 min (108 k-points, 11 steps) on 16 vCPUs (Intel Xeon).", "r²SCAN relaxation (18 atoms, 48 k-points, spin-polarised, 4 steps): 15 min on 32 vCPUs (Intel Xeon).", "r²SCAN single point, 3 runs (9 atoms, spin-polarised, light settings): from 40 s (60 k-points) to 72 s (72 k-points) on 4 vCPUs (Intel Xeon), summing to 2.9 min.", "r²SCAN single point, 2 runs (18 atoms, 96 k-points, spin-polarised): 16 to 21 min each on 16 vCPUs (Intel Xeon).", "r²SCAN single point with band energies, 2 runs (9 atoms, 180 k-points, bands at 170 k-points, spin-polarised): 18 to 19 s each on 16 vCPUs (AMD EPYC).", "r²SCAN single point with band energies (9 atoms, 60 k-points, bands at 15 k-points, spin-polarised): 13 s on 4 vCPUs (AMD EPYC).", "r²SCAN single point with band energies, 3 runs (9 atoms, 180 k-points, spin-polarised): from 90 s (bands at 35 k-points) to 4.0 min (bands at 10 k-points) on 16 vCPUs, summing to 7.2 min.", "r²SCAN+SOC single point with band energies, 2 runs (9 atoms, 60 k-points): 30 s (with a search for the band edges over many further k-points) and 36 s (bands at 15 k-points) on 16 vCPUs (Intel Xeon).", "Together these used 29 vCPU-hours."]}}